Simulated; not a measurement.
{"formula": "Sr4Ru3O10", "space_group": "Cmce", "property": "band gap", "method": {"name": "HSE06, without phonons or spin–orbit coupling", "program": "dft"}, "notes": ["HSE06 exaggerates a metal's splitting of the spins, and can make a half-metal of one that really has no such gap, or no moments.", "The calculation keeps the crystal's symmetry, so it could miss a gap that needs orbitals or charges to order, or atoms to pair.", "Spin–orbit coupling, which is left out, can open a gap in a partly filled 4d or 5d shell.", "The remaining notes are on the crystal's structure and ground state.", "Without a U, r²SCAN can turn an insulating oxide or halide with moments into a metal.", "r²SCAN can give a metal moments that are too large, or that the real one lacks, and can choose the wrong order."], "caution": "Some of these results are doubtful; see the notes after them.", "structure": {"cell": {"a": 28.708, "b": 5.509, "c": 5.509}, "sites": [["Sr", "8d", 0.2961, 0, 0], ["Sr", "8d", 0.4303, 0, 0], ["Ru", "4a", 0, 0, 0], ["Ru", "8d", 0.1401, 0, 0], ["O", "8d", 0.0686, 0, 0], ["O", "8d", 0.2104, 0, 0], ["O", "8f", 0, 0.2031, 0.2969], ["O", "16g", 0.1389, 0.2145, 0.7146]], "relaxed_in": "r²SCAN", "starting_structure": "a measured one from the Crystallography Open Database"}, "values": {"band_gap_eV": 0.0, "gap_of_one_spin_eV": 2.06}, "ground_state": {"method": "r²SCAN", "program": "dft", "energy_above_hull_meV_per_atom": 0, "band_gap_eV": 0.0, "magnetic_order": "ferromagnetic", "kind_of_order_is_decided_in_this_method": false}, "notes_on_the_results": {"notes": ["It is a half-metal in HSE06: the majority spin has a gap of 2.06 eV, with the Fermi level about 1.1 eV above the gap's lower edge.", "In r²SCAN it is a half-metal too.", "The remaining notes are on the crystal's structure and ground state.", "The magnetic order is undecided, since the lowest states are too close to rank with confidence.", "The ground state leaves out spin–orbit coupling, which is strong on Ru, and can change or remove the moments, and with them the order and any gap."], "on_the_method": {"known_error": "In our tests HSE06 and r²SCAN disagreed on which magnets are half-metals, as on Co₂MnSi and Co₂FeSi, and we have no test of one spin's gap against measurement."}}, "run_times": {"this_property": ["HSE06 single point with band energies (34 atoms, 60 k-points, bands at 4 k-points, spin-polarised): 15 min on 32 vCPUs (AMD EPYC).", "PBEsol+U single point, 7 runs (34 atoms, 9 k-points, spin-polarised): 40 to 81 s each on 4 vCPUs (Intel Xeon), summing to 6.4 min.", "PBEsol+U single point (34 atoms, 9 k-points, spin-polarised): 42 s on 16 vCPUs (AMD EPYC).", "PBEsol+U search for the lowest filling of the orbitals (34 atoms, 9 k-points, spin-polarised, light settings): 20 min on 4 vCPUs (Intel Xeon).", "HSE06 single point with band energies, with its SCF unconverged, 2 runs (34 atoms, 60 k-points, bands at 4 k-points, spin-polarised): 4.3 to 7.3 min each on 32 vCPUs (Intel Xeon).", "Together these used 16 vCPU-hours."]}}